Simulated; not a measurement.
{"formula": "NbMnFe4", "space_group": "F-43m", "property": "magnetic moments under pressure", "method": {"name": "r²SCAN, from cells of slightly less and more volume with the shape and atoms relaxed, at 0 K", "program": "dft", "known_error": "In our tests of r²SCAN on three strongly magnetic metals, the net moment's fall with pressure was within 12% of the measured one in two of them, but three times too small in YFe₂, and in 29 crystals whose d ln m/d ln V was 1 or more, another meta-GGA found no magnetic order in half, and typically differed by a factor of two in the rest."}, "notes": ["The remaining notes are on the crystal's structure and ground state.", "r²SCAN can give a metal moments that are too large, or that the real one lacks, and can choose the wrong order."], "structure": {"cell": {"a": 6.809}, "sites": [["Nb", "4a", 0, 0, 0], ["Mn", "4c", 0.25, 0.25, 0.25], ["Fe", "16e", 0.6243, 0.6243, 0.6243]], "relaxed_in": "r²SCAN", "starting_structure": "a calculated one from the Alexandria database"}, "values": {"log_moment_slope_with_log_volume": 0.93, "hydrostatic_bulk_modulus_GPa": 161}, "ground_state": {"method": "r²SCAN", "program": "dft", "energy_above_hull_meV_per_atom": 0, "magnetic_order": "ferrimagnetic"}, "notes_on_the_results": {"notes": ["With 2% less and more volume (steps of 0.02 in ln V), and the shape and atoms relaxed, in the same magnetic order, the pressure changes by +3.36 and −3.09 GPa, which is a bulk modulus of 161 GPa.", "The integral of the spin density's size, which is 2.64 μB per atom, changes by −1.89% when squeezed and by +1.82% when stretched, so d ln m/d ln V is 0.93. The net moment changes by −0.107 and +0.095 μB per formula unit."]}, "run_times": {"this_property": ["r²SCAN relaxation in a fixed cell, 3 runs (6 atoms, 10×10×10 k-mesh, spin-polarised): from 8 s (1 step) to 9 s (3 steps) on 16 vCPUs (AMD EPYC), summing to 26 s."]}}